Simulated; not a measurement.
{"material": "amorphous Be₀.₅Hf₀.₅O₀.₉₁N₀.₃₉ on Si", "family": "amorphous insulators on silicon, germanium and other cubic channels", "design": {"channel": "Si", "host": "Hf", "guest": "Be", "share": 0.5, "nitrogen": 0.3}, "what": "one cell of amorphous Be₀.₅Hf₀.₅O₀.₉₁N₀.₃₉", "formula": "Be26Hf26N20O48", "method": "Quenched from the melt with the learned potential PET-MAD, which also gave the vibrations, and relaxed with its cell in r²SCAN (our DFT code). The gap with vibrations is from one snapshot, so its difference from the gap at rest is noisy. A gap is at Γ. It passes over one filled level for every 20 anions, and up to as many empty ones that are spread over fewer than ten atoms. The optical permittivity is from r²SCAN in VASP.", "check_against_measurements": {"summary": "This method failed its check, against internal photoemission from one group on 12 channels and photoemission from seven groups on silicon. Between channels, a change in the insulator's conduction edge over the channel's valence edge was 0.68 eV off (root mean square), where 0.5 was allowed and predicting no change gives 0.70. A change of insulator was 0.69 eV off for electrons, against 0.64, and 0.87 for holes, against 0.92. Without silica, both were about twice as far off as predicting no change. Against internal photoemission, the conduction edges of insulators other than silica lay 0.5 eV too low on silicon, on average, and 0.5 eV too high on germanium. Barriers for holes were 0.7 eV too high on average, and Al₂O₃'s and HfO₂'s on silicon 0.9 to 2.3 eV too high. Nine of the alloy channels weren't compared, SiGe among them. The channel's gap, which the barrier for electrons subtracts, is unchecked, as are the density, the permittivity and the bonds.", "properties": {}}, "caveats": ["By our own rule, a cell is partly crystallised if its cations' strongest Bragg peak is over half a perfect crystal's. Glassy ones have 0.15 to 0.4 of it, and some lie between.", "The hybrid's gaps of these glasses can miss those of real films by about 2 eV either way. Silica's is 9.9 eV against a measured 8.9 (Afanas'ev and Stesmans, 2000)."], "quench_ps": 14.7, "partly_crystallised": false, "density_g_cm3": 7.596, "optical_permittivity_zz": 4.496, "gap_ev": {"r2scan": 3.338, "hse06": 4.208, "dielectric_dependent_pbe0": 4.732, "dielectric_dependent_pbe0_with_vibrations": 4.757}, "cations": {"Be": {"anions_around": 3.423, "median_bond_angstrom": 1.608}, "Hf": {"anions_around": 6.5, "median_bond_angstrom": 2.153}}, "largest_force_left_ev_angstrom": 0.042, "structure_from_learned_potential": {"lattice_angstrom": [[10.911, 0.0, 0.0], [0.0, 10.911, 0.0], [0.0, 0.0, 10.911]], "sites_fractional": [["O", 0.7342, 0.3194, 0.5683], ["O", 0.808, 0.8918, 0.8418], ["O", 0.7089, 0.1448, 0.2628], ["O", 0.9533, 0.2277, 0.6898], ["Be", 0.5055, 0.8295, 0.7226], ["O", 0.4575, 0.2487, 0.4885], ["Be", 0.8771, 0.3516, 0.6458], ["O", 0.0975, 0.9485, 0.4239], ["Be", 0.6025, 0.4706, 0.2265], ["N", 0.4808, 0.8258, 0.3951], ["O", 0.516, 0.5603, 0.3072], ["O", 0.0096, 0.7101, 0.9134], ["Hf", 0.9342, 0.5887, 0.7906], ["N", 0.7573, 0.153, 0.8483], ["Be", 0.7327, 0.7001, 0.1591], ["O", 0.004, 0.5943, 0.1345], ["Be", 0.5285, 0.5575, 0.448], ["Be", 0.1601, 0.6975, 0.9129], ["Be", 0.4184, 0.4874, 0.6386], ["Be", 0.258, 0.6205, 0.0654], ["Hf", 0.3035, 0.8364, 0.4745], ["Hf", 0.6716, 0.6242, 0.6942], ["Hf", 0.766, 0.4804, 0.9866], ["Be", 0.2596, 0.445, 0.8802], ["O", 0.0796, 0.0239, 0.6802], ["Be", 0.2451, 0.8901, 0.0933], ["Hf", 0.6479, 0.2128, 0.438], ["O", 0.5487, 0.4615, 0.6894], ["Be", 0.8912, 0.7759, 0.3567], ["O", 0.2684, 0.3255, 0.3203], ["O", 0.66, 0.773, 0.2586], ["Be", 0.0302, 0.3328, 0.8964], ["N", 0.9209, 0.4074, 0.2953], ["N", 0.3006, 0.1227, 0.7362], ["Hf", 0.1427, 0.2197, 0.6744], ["O", 0.3519, 0.5825, 0.1558], ["Hf", 0.672, 0.0176, 0.7537], ["Be", 0.8294, 0.2089, 0.9634], ["N", 0.289, 0.9912, 0.9669], ["N", 0.242, 0.7558, 0.7992], ["O", 0.162, 0.7421, 0.5573], ["O", 0.8616, 0.1807, 0.4193], ["Hf", 0.0131, 0.7703, 0.1005], ["Hf", 0.9358, 0.0336, 0.4963], ["N", 0.8281, 0.9899, 0.6397], ["O", 0.6147, 0.4006, 0.9203], ["O", 0.103, 0.1694, 0.4863], ["N", 0.6445, 0.8173, 0.6508], ["O", 0.1325, 0.4236, 0.1526], ["O", 0.4953, 0.6903, 0.7934], ["N", 0.9449, 0.4416, 0.5409], ["Be", 0.5779, 0.7015, 0.9198], ["Hf", 0.7963, 0.4728, 0.4271], ["O", 0.864, 0.6466, 0.4074], ["O", 0.5294, 0.9261, 0.8335], ["O", 0.7735, 0.2882, 0.072], ["O", 0.9602, 0.4499, 0.9526], ["O", 0.4678, 0.186, 0.2689], ["N", 0.8036, 0.4444, 0.7643], ["Hf", 0.4632, 0.0013, 0.3131], ["Hf", 0.4677, 0.7269, 0.2233], ["Be", 0.174, 0.6945, 0.6874], ["Hf", 0.4701, 0.9553, 0.0055], ["N", 0.3194, 0.0294, 0.4322], ["Hf", 0.3004, 0.5228, 0.3303], ["Hf", 0.875, 0.2379, 0.2356], ["Be", 0.8067, 0.8354, 0.6944], ["O", 0.4008, 0.5243, 0.501], ["O", 0.1888, 0.3697, 0.5782], ["N", 0.8238, 0.8045, 0.0886], ["O", 0.9744, 0.2065, 0.9415], ["N", 0.5871, 0.0314, 0.4632], ["N", 0.7256, 0.652, 0.8962], ["O", 0.6526, 0.5849, 0.5079], ["Hf", 0.02, 0.6198, 0.5095], ["O", 0.6645, 0.3716, 0.3303], ["Be", 0.1782, 0.0641, 0.4321], ["Be", 0.3544, 0.6566, 0.7861], ["Be", 0.0354, 0.4999, 0.2392], ["Hf", 0.2143, 0.9466, 0.8011], ["O", 0.207, 0.7523, 0.0471], ["N", 0.8614, 0.6953, 0.6639], ["O", 0.0152, 0.7698, 0.2949], ["Be", 0.7966, 0.7858, 0.9397], ["Hf", 0.3268, 0.1954, 0.9225], ["N", 0.1185, 0.9328, 0.1647], ["Be", 0.0718, 0.4993, 0.044], ["O", 0.5727, 0.1588, 0.682], ["Be", 0.4934, 0.4021, 0.9956], ["O", 0.3732, 0.3778, 0.9335], ["O", 0.0931, 0.5733, 0.6924], ["O", 0.3752, 0.8951, 0.1731], ["Be", 0.1808, 0.2949, 0.186], ["Hf", 0.4233, 0.0892, 0.5906], ["O", 0.8905, 0.068, 0.1254], ["Be", 0.3842, 0.2547, 0.3641], ["O", 0.3903, 0.8925, 0.6375], ["N", 0.1581, 0.3451, 0.8191], ["Hf", 0.5888, 0.2131, 0.1282], ["O", 0.2194, 0.209, 0.0723], ["O", 0.5207, 0.7601, 0.0351], ["Hf", 0.0688, 0.3499, 0.4204], ["O", 0.0598, 0.2058, 0.2353], ["Hf", 0.657, 0.3248, 0.7511], ["O", 0.5896, 0.9945, 0.1517], ["Hf", 0.7656, 0.9483, 0.2011], ["O", 0.2975, 0.7112, 0.3374], ["Be", 0.0856, 0.8891, 0.2976], ["N", 0.8285, 0.9103, 0.3799], ["Hf", 0.0778, 0.0841, 0.073], ["Be", 0.1859, 0.4543, 0.6968], ["O", 0.5291, 0.3867, 0.1314], ["O", 0.7071, 0.5569, 0.147], ["O", 0.3171, 0.5224, 0.7381], ["Hf", 0.6542, 0.855, 0.4645], ["O", 0.1931, 0.5524, 0.9574], ["N", 0.1207, 0.5296, 0.3787], ["N", 0.4949, 0.1478, 0.9839], ["O", 0.0547, 0.9772, 0.9101], ["Hf", 0.9293, 0.0615, 0.7961]]}, "structure_after_r2scan": {"lattice_angstrom": [[10.948, 0.077, -0.006], [0.077, 10.8, -0.012], [-0.006, -0.012, 10.952]], "sites_fractional": [["O", 0.7336, 0.3191, 0.5669], ["O", 0.8095, 0.8923, 0.8416], ["O", 0.7119, 0.1431, 0.2619], ["O", 0.952, 0.2276, 0.6897], ["Be", 0.5057, 0.8294, 0.7235], ["O", 0.4569, 0.2509, 0.491], ["Be", 0.8754, 0.3517, 0.6431], ["O", 0.1053, 0.9423, 0.4256], ["Be", 0.6023, 0.4694, 0.2251], ["N", 0.4795, 0.8218, 0.396], ["O", 0.5158, 0.559, 0.3065], ["O", 0.0096, 0.7111, 0.9129], ["Hf", 0.9348, 0.5889, 0.7915], ["N", 0.7567, 0.153, 0.8488], ["Be", 0.7305, 0.7026, 0.1576], ["O", 0.0022, 0.5975, 0.1336], ["Be", 0.5263, 0.5653, 0.4464], ["Be", 0.159, 0.6976, 0.9132], ["Be", 0.418, 0.4877, 0.6346], ["Be", 0.2554, 0.6195, 0.0659], ["Hf", 0.3011, 0.8367, 0.4753], ["Hf", 0.6706, 0.6225, 0.695], ["Hf", 0.7641, 0.4813, 0.9857], ["Be", 0.2551, 0.4429, 0.8849], ["O", 0.0796, 0.0212, 0.6821], ["Be", 0.2468, 0.8901, 0.0937], ["Hf", 0.6472, 0.2123, 0.4367], ["O", 0.5486, 0.4622, 0.6848], ["Be", 0.8917, 0.7756, 0.3532], ["O", 0.2699, 0.3249, 0.3204], ["O", 0.6599, 0.7754, 0.2588], ["Be", 0.0283, 0.3317, 0.8968], ["N", 0.9202, 0.4097, 0.2941], ["N", 0.2998, 0.1227, 0.7363], ["Hf", 0.1396, 0.2184, 0.6745], ["O", 0.3498, 0.5824, 0.1559], ["Hf", 0.6717, 0.0157, 0.7541], ["Be", 0.8297, 0.2079, 0.964], ["N", 0.2885, 0.9915, 0.9666], ["N", 0.2428, 0.7522, 0.8007], ["O", 0.1658, 0.7372, 0.5597], ["O", 0.8621, 0.1803, 0.4191], ["Hf", 0.0124, 0.7746, 0.0986], ["Hf", 0.9371, 0.0323, 0.4984], ["N", 0.8301, 0.9891, 0.64], ["O", 0.613, 0.4051, 0.9171], ["O", 0.1012, 0.1665, 0.4866], ["N", 0.6446, 0.8185, 0.6532], ["O", 0.1323, 0.4258, 0.1544], ["O", 0.4964, 0.6888, 0.7933], ["N", 0.9436, 0.4414, 0.5389], ["Be", 0.5796, 0.7022, 0.9188], ["Hf", 0.796, 0.4753, 0.4246], ["O", 0.8637, 0.6488, 0.4087], ["O", 0.5302, 0.9248, 0.8355], ["O", 0.7724, 0.2882, 0.0714], ["O", 0.9586, 0.4503, 0.9539], ["O", 0.4746, 0.1879, 0.2743], ["N", 0.8023, 0.4447, 0.7625], ["Hf", 0.4648, 0.9998, 0.3145], ["Hf", 0.4666, 0.725, 0.2217], ["Be", 0.1786, 0.6874, 0.6884], ["Hf", 0.4699, 0.9554, 0.0063], ["N", 0.3217, 0.0325, 0.4323], ["Hf", 0.2976, 0.5244, 0.3303], ["Hf", 0.875, 0.2379, 0.2359], ["Be", 0.8075, 0.8347, 0.6928], ["O", 0.3997, 0.5314, 0.4995], ["O", 0.1881, 0.3674, 0.5793], ["N", 0.8222, 0.8055, 0.0885], ["O", 0.9731, 0.2059, 0.9422], ["N", 0.5904, 0.0289, 0.46], ["N", 0.7267, 0.6546, 0.8953], ["O", 0.6498, 0.5962, 0.5055], ["Hf", 0.019, 0.6208, 0.5123], ["O", 0.6664, 0.3714, 0.3278], ["Be", 0.1793, 0.0631, 0.4312], ["Be", 0.3568, 0.6541, 0.7867], ["Be", 0.0341, 0.5033, 0.2399], ["Hf", 0.2166, 0.944, 0.8001], ["O", 0.2065, 0.7531, 0.046], ["N", 0.8629, 0.6943, 0.662], ["O", 0.0142, 0.7708, 0.2922], ["Be", 0.7964, 0.7878, 0.9401], ["Hf", 0.3249, 0.1966, 0.9221], ["N", 0.1213, 0.9337, 0.1669], ["Be", 0.0693, 0.5001, 0.0455], ["O", 0.5724, 0.1578, 0.6815], ["Be", 0.4936, 0.4025, 0.9939], ["O", 0.3724, 0.3802, 0.934], ["O", 0.0922, 0.5704, 0.6937], ["O", 0.3767, 0.8958, 0.1718], ["Be", 0.1811, 0.2956, 0.1866], ["Hf", 0.4225, 0.0917, 0.5925], ["O", 0.8937, 0.0669, 0.1281], ["Be", 0.3852, 0.2539, 0.3664], ["O", 0.3886, 0.8918, 0.6394], ["N", 0.1572, 0.3439, 0.8208], ["Hf", 0.59, 0.2113, 0.128], ["O", 0.2196, 0.2104, 0.0733], ["O", 0.5237, 0.7571, 0.0359], ["Hf", 0.0681, 0.3488, 0.4178], ["O", 0.0611, 0.2088, 0.237], ["Hf", 0.6585, 0.324, 0.7497], ["O", 0.5895, 0.9968, 0.1511], ["Hf", 0.7656, 0.9506, 0.2044], ["O", 0.2926, 0.7147, 0.3351], ["Be", 0.0894, 0.886, 0.2982], ["N", 0.8298, 0.9103, 0.3816], ["Hf", 0.0806, 0.0843, 0.0732], ["Be", 0.1871, 0.4521, 0.6974], ["O", 0.5296, 0.3867, 0.1292], ["O", 0.7057, 0.5579, 0.1457], ["O", 0.3169, 0.5224, 0.7335], ["Hf", 0.6549, 0.8463, 0.4644], ["O", 0.1896, 0.5515, 0.9588], ["N", 0.119, 0.53, 0.3795], ["N", 0.493, 0.1484, 0.9845], ["O", 0.056, 0.9754, 0.9118], ["Hf", 0.9291, 0.0574, 0.7971]]}, "run_times": ["r²SCAN and HSE06 on the channel's crystal in our DFT code (8 atoms): 26 s on 16 vCPUs (Intel Xeon).", "melt, quench and vibrations of the glass with PET-MAD, 6 runs (120 atoms): 2,384 to 2,789 s each on 4 vCPUs (AMD EPYC).", "r²SCAN relaxation of the glass in our DFT code, 6 runs (120 atoms): 161 to 2,088 s each on 16 vCPUs (AMD EPYC, Intel Xeon).", "levels of the glass in our DFT code, once with HSE06 and twice with dielectric-dependent PBE0, 6 runs (120 atoms): 482 to 999 s each on 16 vCPUs (AMD EPYC, Intel Xeon).", "melt and quench of the insulator on the channel with PET-MAD, 10 runs (240 atoms): 552 to 3,649 s each on 16 vCPUs (AMD EPYC, Intel Xeon).", "r²SCAN relaxation of the stack in our DFT code, 10 runs (240 atoms): 148 to 358 s each on 16 vCPUs (AMD EPYC, Intel Xeon)."]}